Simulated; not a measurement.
{"what": "Modifying a surface, as before an etch: added HF, on bare amorphous HfO₂", "coverage": "6 HF molecules in the cell, which is 5.0 per nm²", "series": "The coverage changes, through 1, 3, 6, 9, 12 and 18 in the cell.", "method": "Plane-wave PAW DFT in our DFT code, with a smooth cutoff centred on 570 eV, a Γ-centred 2×2 mesh, a dipole correction, and Gaussian smearing of 0.02 eV, extrapolated to zero. Slabs and gases were relaxed in r²SCAN+rVV10. RPBE, rev-vdW-DF2 and HSE06 are single points on the r²SCAN+rVV10 structures and lattice, and of those only rev-vdW-DF2 has dispersion. The cell keeps the untreated lattice, so a modified layer can be strained. Energies have no zero-point, thermal or spin–orbit terms, and none is a barrier. Each slab's energy had a search for lower electronic states, spin-polarised ones included (a lighter one in HSE06). Each gas is the lowest of a few shapes, in each functional's own lowest spin, which needn't be the measured ground state.", "starting_surface": "Hf₂₈H₆O₅₉, over 119.5 Å². The slab was cut from a glass that the learned potential PET-MAD-S 1.6 quenched from the melt, and that r²SCAN+rVV10 relaxed to zero stress. Its lower part is held, and carries three split water molecules. That potential placed the water, and annealed the slab, and r²SCAN+rVV10 then chose among several forms. This is one patch of 1.2 nm² of one glass, whose sites differ from each other and from other patches'.", "search": "Basin hopping with short anneals, on the learned potentials PET-MAD-XS and PET-MAD-S (1.6), which have no spin, tried 9,345 structures, with the added atoms on the surface, in its bonds and beneath it. From the lowest, 200 more were tried on another learned potential. The lowest structures at a neighbouring coverage (after a further search) and with other added elements were also tried here, first on a learned potential. The structure shown was missed by this coverage's own search, and found by a further search from a neighbouring coverage's lowest. The surface's own atoms could move, but none was added or lost. A structure didn't count if a molecule had come off (but for a hydride that hydrogen bonds hold), if two like added atoms had bonded, if one lay among the held atoms, or if it stood over 6 Å above the starting top. DFT calculated 23 of them and relaxed 13, with PET-MAD-S choosing the optimiser's steps. The lowest in this cell needn't be the real surface's form, nor one that it can reach.", "known_errors": "This surface's values haven't been checked against measurements. On elemental metals, r²SCAN+rVV10 overbound 14 measured adatoms by a mean 12% of their bonds (0.41 eV), and RPBE erred by 5%. Against nine measured enthalpies of reactions among main-group gases, the bare electronic energies were off by a mean 2% (0.16 eV) in r²SCAN+rVV10, 8% in RPBE, 5% in rev-vdW-DF2 and 2% in HSE06. Against four of tungsten's fluorides, which also lack spin–orbit coupling, r²SCAN+rVV10 overbound by a mean 7% (0.9 eV). Removal energies haven't been checked against measurements, and aren't etch rates. They can jump by several eV between coverages, with how well the hole heals. Of about 1,600 whose remaining atoms another calculation also reached, a fifth were over 10% lower with the rest in its lowest known form. RPBE's removal energies can be far below the others'. In one test each on Si, TiN and HfO₂, relaxing the slabs in RPBE at its own volume raised them by 1, 5 and 19% (up to 0.65 eV), which closed under a fifth of that difference. A second search, twice as hard and from another seed, ended over 0.05 eV a cell above or below the first in 3 of 78 plain overlayers, and in 33 of 76 rebuilt layers. Those 33 differed by a median 3% of the mean reaction energy (0.04 eV), and four by over 10%. On the same structures and one k-point, VASP differed from our DFT code by a mean 0.7% in both 173 reaction energies (0.01 eV) and 100 removal energies (0.03 eV). Lower structures can still have been missed. A rebuilt layer's shift of levels depends on the structure that its search ended in, which all the methods share. In 76 such layers a second search moved it by a mean 22% (0.24 eV) in r²SCAN+rVV10, and by up to 2 eV, with a change of sign. It moved 78 plain overlayers' shifts by a mean 4%, and seven of those by 0.05 to 0.5 eV.", "lowest_structure_in_r²SCAN+rVV10": "Back bonds broken in the cell: 5. Added atoms that lie beneath a neighbour, other than H on N, O or a halogen: 0. Atoms other than H, N, O, S and halogens that lie over 1.2 Å from the starting places that they best match: 1 Hf (up to 3.0 Å). Still whole: 0 of the 6 HF. New bonds among the surface's own atoms: 5 Hf–O.", "reaction_energies_eV (negative is downhill)": [{"reaction": "HF(g) → HF(surface, split or whole)", "mean_from_the_starting_surface": {"r²SCAN+rVV10": -2.02, "RPBE": -1.38, "rev-vdW-DF2": -1.78, "HSE06": -1.75}, "methods_on_its_sign": "they agree", "mean_from_3_to_6_in_the_cell": {"r²SCAN+rVV10": -1.82, "RPBE": -1.17, "rev-vdW-DF2": -1.58, "HSE06": -1.53}}], "taking_off_an_atom": {"about": "The energy to take one atom of the surface into the gas, alone or with ligands from within 5 Å. PET-MAD-S ranked up to 12 unlike atoms that have enough within that reach, mostly with only their own and the nearest others, and DFT relaxed what the easiest of those left behind. That had no further search, so each value is an upper bound on its reaction's energy in this cell. A lone atom was taken from a modified site. Bonds and moves are net changes, since a like atom can drop into the hole. Only these products were tried.", "from_this_surface": [{"leaves_as": "HfF₄(g)", "its_unpaired_electrons_in_r²SCAN+rVV10": 0, "energy_eV": {"r²SCAN+rVV10": 7.04, "RPBE": 4.1, "rev-vdW-DF2": 6.09, "HSE06": 5.76}, "methods_on_the_sign": "they agree", "bonds_cut": {"Hf–O": 4, "Hf–F": 3}, "its_ligands": "It had 2 of its 4 ligands, and took 2 from other atoms.", "atoms_tried": 4, "largest_move_of_the_rest_Å": 2.47, "with_the_rest_in_its_lowest_known_form": {"about": "Another calculation reached a lower structure of the remaining atoms, by taking HfF₄ off the surface with added HF (6 in the cell), in another structure of that surface. Getting there from this one may take several hops, which weren't calculated.", "energy_eV": {"r²SCAN+rVV10": 6.26, "RPBE": 3.66, "rev-vdW-DF2": 5.35, "HSE06": 5.17}}}, {"leaves_as": "H₂O(g)", "its_unpaired_electrons_in_r²SCAN+rVV10": 0, "energy_eV": {"r²SCAN+rVV10": 2.26, "RPBE": 1.28, "rev-vdW-DF2": 1.94, "HSE06": 1.93}, "methods_on_the_sign": "they agree", "bonds_cut": {"Hf–O": 2, "O–H": 1}, "its_ligands": "It had 1 of its 2 ligands, and took 1 from other atoms.", "atoms_tried": 12, "largest_move_of_the_rest_Å": 1.13}]}, "the_modified_layer": {"about": "All in r²SCAN+rVV10, as means over each group. For the surface's own atoms, two numbers are the values before and after the modification. Bonds are judged by distance. A back bond joins two of the starting surface's atoms, other than H and terminal groups, and counts as broken once it's 25% longer or another atom has gone into it. ICOHP (more negative for a stronger covalent bond, and not a bond energy) and the bond order ICOBI come from our DFT code's own, still provisional projection, and compare only between bonds of the same elements. Bader's charges are left out where their basins are in doubt. Löwdin's depend on the projection, and show only trends.", "added_atoms": [{"atoms": "4 F, bonded to 1 Hf", "height_over_those_Å": 1.06, "Bader_charge_e": -0.74, "Löwdin_charge_e": -0.47, "F–Hf": {"length_Å": 1.942, "range_Å": [1.92, 1.98], "ICOHP_eV": -6.53, "ICOBI": 0.75}}, {"atoms": "2 F, bonded to 2 Hf", "height_over_those_Å": 0.86, "Bader_charge_e": -0.77, "Löwdin_charge_e": -0.45, "F–Hf": {"length_Å": 2.107, "range_Å": [2.07, 2.16], "ICOHP_eV": -4.14, "ICOBI": 0.42}}, {"atoms": "6 H, bonded to 1 O", "height_over_those_Å": 0.66, "Bader_charge_e": 0.6, "Löwdin_charge_e": 0.42, "H–O": {"length_Å": 0.963, "ICOHP_eV": -9.28, "ICOBI": 0.79}}], "lowest_and_highest_added_atom_over_the_starting_top_Å": [-2.2, 1.53], "mean_distance_to_the_nearest_like_added_atom_Å": {"H": 3.02, "F": 2.77}, "the_surface's_atoms": [{"atoms": "1 Hf, bonded to 1 F of the added atoms", "rise_Å": 0.0, "Bader_charge_e": [2.64, 2.73], "change_of_Löwdin_charge_e": 0.07, "back_bonds_an_atom": {"before": 5.0, "kept": 5.0, "new": {"O": 1.0}}, "kept_back_bonds": {"to": "O", "length_Å": [2.044, 2.122], "ICOHP_eV": [-5.65, -4.81], "ICOBI": [0.722, 0.598]}}, {"atoms": "2 Hf, bonded to 2 F of the added atoms", "rise_Å": 0.11, "Bader_charge_e": [2.66, 2.76], "change_of_Löwdin_charge_e": 0.1, "back_bonds_an_atom": {"before": 5.0, "kept": 4.0, "broken": 1.0}, "kept_back_bonds": {"to": "O", "length_Å": [2.073, 2.137], "ICOHP_eV": [-5.25, -4.57], "ICOBI": [0.668, 0.566]}}, {"atoms": "1 Hf, bonded to 3 F of the added atoms", "rise_Å": 0.98, "Bader_charge_e": [2.67, 2.82], "change_of_Löwdin_charge_e": 0.23, "back_bonds_an_atom": {"before": 6.0, "kept": 3.0, "broken": 3.0, "new": {"O": 1.0}}, "kept_back_bonds": {"to": "O", "length_Å": [2.058, 2.169], "ICOHP_eV": [-5.71, -4.17], "ICOBI": [0.734, 0.506]}}, {"atoms": "6 O, bonded to 1 H of the added atoms", "rise_Å": 0.32, "Bader_charge_e": [-1.31, -1.29], "change_of_Löwdin_charge_e": -0.02, "back_bonds_an_atom": {"before": 2.3, "kept": 1.8, "broken": 0.5, "new": {"Hf": 0.3}}, "kept_back_bonds": {"to": "Hf", "length_Å": [2.089, 2.217], "ICOHP_eV": [-5.7, -3.88], "ICOBI": [0.76, 0.465]}}], "broken_back_bonds_in_the_cell": 5}, "levels_eV": {"about": "The edges are the highest filled and lowest empty levels on the mesh, from the vacuum over the top face. The whole slab's are often states of its untreated back, so the upper half's take only levels with a third or more of their weight above about the starting slab's middle, and can jump by 1 eV or more as a level crosses that share. They are a thin slab's, which may be surface states, and aren't the bulk's ionisation energy or electron affinity.", "edges": {"r²SCAN+rVV10": {"before": {"whole_slab": [-7.07, -2.8], "upper_half": [-7.07, -2.8]}, "after": {"whole_slab": [-6.7, -2.29], "upper_half": [-6.7, -2.29]}}, "HSE06": {"before": {"whole_slab": [-7.76, -2.43], "upper_half": [-7.76, -2.43]}, "after": {"whole_slab": [-7.44, -1.91], "upper_half": [-7.44, -1.91]}}}, "rise_of_the_vacuum_level_over_the_held_atoms'_potential": {"r²SCAN+rVV10": -0.34, "RPBE": -0.29, "rev-vdW-DF2": -0.36, "HSE06": -0.3}}, "other_structures": {"others_that_r²SCAN+rVV10_relaxed_to_within_0.01_to_0.2_eV_a_cell": 1, "some_with_other_sites_or_bonds (which needn't be the next lowest)": [{"r²SCAN+rVV10_energy_above_this_one_eV_a_cell": 0.53, "added_atoms": "6 H bonded to 1 O; 4 F bonded to 1 Hf; 2 F bonded to 2 Hf. Broken bonds of the surface's own: 3. New ones: 2."}, {"r²SCAN+rVV10_energy_above_this_one_eV_a_cell": 1.11, "added_atoms": "6 H bonded to 1 O; 4 F bonded to 1 Hf; 2 F bonded to 2 Hf. Broken bonds of the surface's own: 0. New ones: 1."}]}, "structure": {"about": "Relaxed in r²SCAN+rVV10, in Cartesian Å, and without its 44 deepest atoms.", "cell": [[11.045, 0.0, 0.0], [-0.301, 10.819, 0.0], [0.0, 0.0, 31.0]], "added": ["F 8.00 3.59 14.67", "H 5.66 2.90 14.47", "H 3.18 3.40 13.52", "H 10.32 3.94 13.43", "H 2.72 0.23 13.29", "F 2.46 7.05 13.26", "F 8.46 1.48 12.94", "H 0.98 8.81 12.90", "F 6.88 5.32 12.85", "H 5.54 9.93 12.61", "F 5.96 7.65 12.25", "F 3.52 5.53 10.94"], "others": ["O 5.77 2.77 13.53", "O 2.93 2.65 12.97", "Hf 7.73 3.40 12.77", "O 9.75 4.00 12.66", "O 3.09 10.78 12.64", "O 5.92 10.82 12.51", "Hf 4.71 1.64 12.06", "O 0.93 8.73 11.94", "O 1.09 4.96 11.76", "O 9.39 6.81 11.62", "Hf 2.06 6.79 11.39", "O 9.60 10.50 11.34", "Hf 7.36 6.69 11.32", "Hf 7.90 0.23 11.27", "O 6.60 2.25 11.26", "Hf 1.95 3.17 11.08", "O 1.54 1.17 11.04", "O 8.23 4.59 10.87", "O 7.93 8.74 10.85", "Hf 10.31 5.07 10.80", "Hf 10.06 8.57 10.68", "Hf 2.33 10.19 10.67", "O 3.90 2.87 10.64", "O 4.44 0.31 10.50", "O 2.99 8.20 10.26", "O 8.81 1.74 10.21", "O -0.03 3.10 10.20", "O 0.40 6.92 10.08", "Hf 10.73 1.04 9.97", "O 0.46 9.86 9.73", "O 6.67 10.50 9.57", "O 5.83 4.41 9.56", "Hf 7.44 3.20 9.50", "O 6.79 6.89 9.43", "O 2.08 4.03 9.17", "Hf 4.06 3.96 8.82", "O 9.39 8.11 8.77", "Hf 7.34 8.75 8.76", "O 10.34 5.08 8.74", "Hf 5.17 0.32 8.63", "O 2.80 10.21 8.54", "O 0.99 1.48 8.34", "O 4.18 6.16 8.32", "O 9.97 0.16 8.24", "O 6.85 1.81 8.20", "Hf 3.39 7.98 8.18", "O 5.19 9.05 8.17", "O 4.28 2.08 8.06", "O 7.73 4.50 7.96"]}, "run_times": ["r²SCAN+rVV10 relaxation of the starting surface in our DFT code, with other functionals' single points (93 atoms): 1,091 s on 16 vCPUs (AMD EPYC).", "r²SCAN+rVV10 relaxations of a gas in our DFT code, with other functionals' single points, 3 runs (2 to 5 atoms): 202 to 1,851 s each on 8 vCPUs (AMD EPYC).", "relaxations with the treatment undone, on the learned potential PET-MAD-S (1.6): 48 s on 16 vCPUs (AMD EPYC 9755).", "HSE06 single points in our DFT code, from r²SCAN+rVV10's states (93 atoms): 49 s on one H200.", "basin hopping on the learned potentials PET-MAD-XS and PET-MAD-S (1.6), 3 runs (105 atoms): 2,702 to 3,629 s each on 16 vCPUs (Intel Xeon).", "random changes to structures, with no calculation: 7 s on 4 vCPUs (Intel Xeon).", "relaxations with a learned potential, and not DFT, 4 runs (105 atoms): 1 to 23 s each on one shared H100.", "r²SCAN+rVV10 relaxations of a coverage's candidates in our DFT code, with other functionals' single points, 2 runs (105 atoms): 2,011 to 10,388 s each on 16 vCPUs (AMD EPYC 9755, Intel Xeon).", "r²SCAN+rVV10 relaxations of the surfaces that products leave behind, in our DFT code, with other functionals' single points (102 atoms): 3,552 s on 16 vCPUs (AMD EPYC 9755).", "HSE06 single points in our DFT code, from r²SCAN+rVV10's states (105 atoms): 145 s on one H100."]}